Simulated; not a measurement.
{"formula": "CaNiGe2O6", "space_group": "C2/c", "property": "band gap", "method": {"name": "HSE06, without phonons or spin–orbit coupling", "program": "dft", "known_error": "In our tests on 44 magnetic insulators of 3d metals, HSE06 missed the measured gap, mostly an edge of absorption, by 0.7 eV on average, and was usually too wide."}, "notes": ["Whether the gap is direct is judged in the zone of the magnetic cell, which is twice as large as the crystal's primitive cell and folds its bands.", "Excitations within a partly filled d shell can absorb light far below this gap.", "The remaining notes are on the crystal's structure and ground state.", "r²SCAN+U can choose the wrong magnetic order, or give one to a crystal that really has none."], "structure": {"cell": {"a": 10.123, "b": 8.917, "c": 5.414, "beta": 105.36}, "sites": [["Ca", "4e", 0, 0.1973, 0.25], ["Ni", "4e", 0, 0.5877, 0.25], ["Ge", "8f", 0.2152, 0.0987, 0.7763], ["O", "8f", 0.108, 0.4098, 0.1328], ["O", "8f", 0.1371, 0.2645, 0.6587], ["O", "8f", 0.1402, 0.0299, 0.0183]], "relaxed_in": "r²SCAN+U (U = 2.4 eV on Ni)", "starting_structure": "a calculated one from the Materials Project"}, "values": {"band_gap_eV": 4.36, "gap_type": "direct", "least_direct_gap_eV": 4.36, "sizes_of_the_largest_moments_within_atomic_spheres_μB": {"Ni": 1.73}}, "measured": ["Measured: ordered moment 2.09 μB (for Ni, 1.4 K, neutron powder diffraction)."], "ground_state": {"method": "r²SCAN+U", "program": "dft", "energy_above_hull_meV_per_atom": 6, "band_gap_eV": 3.31, "magnetic_order": "antiferromagnetic"}, "run_times": {"this_property": ["HSE06 single point with band energies (40 atoms, 16 k-points, bands at 4 k-points, spin-polarised): 81 s on 32 vCPUs (AMD EPYC)."]}}